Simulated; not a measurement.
{"formula": "Ca2Fe2O5", "space_group": "Fmmm", "property": "Bader charges", "method": {"name": "r²SCAN+U (U = 2.5 eV on Fe), with Bader's analysis of the density", "program": "our DFT code", "known_error": "In our tests on over 100 crystals, our DFT code's and VASP's mean charges of an element differed by 0.01 e in the median, and by about 0.3 e at most, in perchlorates, where our DFT code's match a calculation with all the electrons."}, "notes": ["Sites are numbered by element in the order of the structure's list, and are given only where an element's atoms differ by 0.05 e or more.", "A Bader charge is not an oxidation state: in a salt it's usually smaller, and in an alloy it also counts how the atoms share the space.", "Our own script averages the atoms' charges, and gives any maximum of the density on a bond between two like atoms of a non-metal or metalloid to those atoms.", "The remaining notes are on the crystal's structure and ground state.", "In our tests on oxides, the gap in r²SCAN with a U missed measured ones by 0.5 eV on average, and was about as often too wide as too narrow.", "r²SCAN+U can choose the wrong magnetic order, or give one to a crystal that really has none."], "values": {"mean_charges_e": {"Ca": 1.59, "Fe": 1.81, "O": -1.36}, "charges_of_unlike_sites_e": {"Fe1": 1.88, "Fe2": 1.75, "O1": -1.39, "O2": -1.36, "O3": -1.38, "O4": -1.34}, "mean_basin_volumes_Å3": {"Ca": 11.7, "Fe": 8.7, "O": 14.4}}, "structure": {"cell": {"a": 7.761, "b": 7.921, "c": 14.671}, "sites": [["Ca", "16m", 0, 0.2218, 0.1441], ["Fe", "8d", 0.25, 0, 0.25], ["Fe", "8g", 0.3177, 0, 0], ["O", "8f", 0.25, 0.25, 0.25], ["O", "8h", 0, 0.3304, 0], ["O", "8i", 0, 0, 0.2704], ["O", "16n", 0.2011, 0, 0.1093]], "relaxed_in": "r²SCAN+U (U = 2.5 eV on Fe)", "starting_structure": "a calculated one from the Materials Project"}, "ground_state": {"method": "r²SCAN+U", "program": "our DFT code", "energy_above_hull_meV_per_atom": 18, "magnetic_order": "antiferromagnetic"}, "notes_on_the_results": {"notes": ["The remaining notes are on the crystal's structure and ground state.", "The crystal's relaxation began in space group C2/m with 18 atoms in the primitive cell, and ended within 0.03 Å of the higher symmetry of space group Fmmm.", "The crystal lies 18 meV per atom above another structure of this formula, a measured one (COD 7229416) in space group Pnma."]}, "run_times": {"this_property": ["Our DFT code, r²SCAN+U single point with Bader charges (36 atoms, 100 k-points, spin-polarised): 54 s on 16 vCPUs (AMD EPYC)."]}}